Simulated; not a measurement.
{"formula": "Sc3.75Al0.25C3", "space_group": "I-43d", "property": "random alloy", "of": {"alloy": "(Sc1-xAlx)4C3", "x": 0.062}, "method": {"name": "r²SCAN on a special quasirandom cell of 112 atoms, at 0 K and without the entropy of mixing; the gap is HSE06's without spin–orbit coupling, self-consistent on one k-point, plus what a dense mesh adds in the end members, and with degenerate band edges averaged", "program": "The DFT code, and icet 4.0 for the arrangement", "known_error": "In our tests on 150 semiconductors to which it gave 1 to 4 eV, HSE06 missed the measured gap by 0.3 eV on average, and was up to about 1 eV too narrow in ionic ones."}, "notes": ["A point with no name holds a band edge of an end member, and in the alloy may lie on a valley's slope.", "In our tests two codes' mixing energies differed by up to 1.3 meV per atom, which here would be 0.04 eV in the interaction parameter.", "The cell holds only 4 Al atoms, so it is a rough stand-in for a random alloy, above all for the bowing.", "The distances are means over each shared site's 3 nearest atoms.", "The formation energy is relative to hcp Sc (ferromagnetic in r²SCAN, unlike the real metal; the moments lower that metal by about 40 meV per Sc atom), fcc Al and graphite.", "Coordinates of k are in the reciprocal axes of the conventional cell."], "values": {"band_gap_eV": 1.14, "band_gap_with_spin_orbit_eV": 1.14, "gap_type": "direct", "valence_top_at": "Γ", "conduction_bottom_at": "Γ", "gaps_to_the_conduction_edge_at_other_points_eV": {"near k = (0.92, 0.08, 0.08)": 1.24, "near k = (0.66, 0.32, 0.32)": 1.55}, "end_members_gaps_in_this_structure_eV": {"Sc4C3": 1.01, "Al4C3": 1.81}, "mixing_energy_meV_per_atom": -14.3, "interaction_parameter_eV_per_shared_site": -0.428, "formation_energy_eV_per_atom": -0.598, "density_g_per_cm3": 3.79, "volume_Å3_per_atom": 13.23, "volume_above_vegards_law_percent": 1.0, "mean_nearest_neighbour_distances_Å": {"Sc–C": 2.25, "Al–C": 2.03}}, "structure": {"cell": {"a": 7.183}, "sites": [[{"Sc": 0.938, "Al": 0.062}, "16c", 0.047, 0.047, 0.047], ["C", "12a", 0.375, 0, 0.25]], "relaxed_in": "r²SCAN", "starting_structure": "one between the relaxed Sc4C3 and Al4C3, both begun in the structure of Sc4C3, which is a calculated one from the Materials Project"}, "ground_state": {"method": "r²SCAN", "program": "dft", "energy_above_hull_meV_per_atom": 37}, "notes_on_the_results": {"notes": ["The bowing is of the gap at Γ, which is 1.01 eV in Sc4C3 and 2.29 in Al4C3.", "By a learned potential, Al4C3 would distort in this structure and gain 215 meV per atom. Its energy and volume leave that out, while the alloy's cell was free to distort, so the mixing energy may be too low, and the departure from Vegard's law may be the distortion's.", "Among measured and predicted phases the hull is of Sc4C3 (I-43d) and Sc2Al2C3 (R-3m), and lies 51 meV per atom below the end members in this structure, from which the mixing energy is taken.", "The structure is the supercell's average, in Sc4C3's symmetry, and the atoms lie up to 0.36 Å from its sites. A learned potential took the relaxation's first steps, and DFT finished it."]}, "run_times": {"this_property": ["r²SCAN single point, 2 runs (14 atoms): 6 s (6×6×6 k-mesh) and 17 s (4×4×4 k-mesh, spin-polarised) on 4 vCPUs (AMD EPYC).", "r²SCAN relaxation (14 atoms, 5×5×5 k-mesh, 5 steps): 16 s on 4 vCPUs (AMD EPYC).", "r²SCAN single point with band energies, 3 runs (14 atoms, 5×5×5 k-mesh): from 4 s (bands at 2 k-points) to 20 s (bands at 47 k-points) on 4 vCPUs (AMD EPYC), summing to 33 s.", "The learned potential PET-MAD, first guess at the structure, which DFT may not use (14 atoms): 14 s on 4 vCPUs (AMD EPYC).", "r²SCAN single point, 5 runs (14 atoms): from 7 s (4×4×4 k-mesh, spin-polarised) to 11 s (4×4×4 k-mesh) on 4 vCPUs (Intel Xeon), summing to 42 s.", "r²SCAN relaxation, 3 runs (14 atoms, 4×4×4 k-mesh): from 6 s (2 steps) to 13 s (8 steps) on 4 vCPUs (Intel Xeon), summing to 30 s.", "r²SCAN relaxation (112 atoms, 2×2×2 k-mesh, 4 steps): 78 s on 16 vCPUs (Intel Xeon).", "r²SCAN single point with band energies, 5 runs (14 atoms): from 5 s (2×2×2 k-mesh, bands at 5 k-points) to 10 s (4×4×4 k-mesh, bands at 19 k-points) on 4 vCPUs (Intel Xeon), summing to 38 s.", "r²SCAN single point with band energies (112 atoms, 1 k-point, bands at 25 k-points): 4.2 min on 16 vCPUs (Intel Xeon).", "The learned potential PET-MAD, relaxations of the shaken end members, with the choice of their supercell (112 atoms): 5.9 min on 4 vCPUs (AMD EPYC).", "HSE06 single point with band energies, 4 runs (14 atoms, bands at 5 k-points): from 7 s (2×2×2 k-mesh) to 48 s (5×5×5 k-mesh) on 16 vCPUs, summing to 87 s.", "icet and the learned potential PET-MAD, search for a special quasirandom structure, and its relaxation to start DFT from (112 atoms): 73 s on 4 vCPUs (AMD EPYC).", "r²SCAN+SOC single point with band energies, 2 runs (14 atoms, 2×2×2 k-mesh, bands at 5 k-points): 9 to 21 s each on 4 vCPUs (Intel Xeon).", "HSE06 single point with unfolded bands (112 atoms, 1 k-point, bands at 3 k-points): 20 min on 16 vCPUs (Intel Xeon).", "Together these used 8.0 vCPU-hours.", "Its runs, timed or not, include those on its pure end members."]}}